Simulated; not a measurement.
{"formula": "AgIn5Te8", "space_group": "C2", "property": "effective masses", "method": {"name": "r²SCAN+rVV10 without spin–orbit coupling or phonons, as the bare bands' conductivity masses, averaged over each edge's carriers at 300 K", "program": "The DFT code and BoltzTraP2 26.3.1", "known_error": "In our tests against HSE06 with spin–orbit coupling, r²SCAN's mean masses were 8% off for the electrons of 12 semiconductors and 13% off for the holes of nine, which were mostly too light."}, "notes": ["A carrier's mass is the harmonic mean over directions.", "The distance to the next band is the least at one k-point, among the states within 0.1 eV of the edge.", "Spin–orbit coupling on its heavy atoms can change the masses markedly.", "The remaining notes are on the crystal's structure and ground state.", "r²SCAN+rVV10 puts Cu's and Ag's filled d levels too high, so such a compound's gap is typically 0.6 to 1.1 eV too narrow, and can close.", "With spin–orbit coupling a gap in r²SCAN+rVV10 is usually too narrow, so it needn't be nearer the real one than the gap without."], "values": {"electron_mass_mₑ": 0.15, "electron_masses_by_direction_mₑ": {"at 2° from the normal to the ab plane": 0.13, "at 2° from a": 0.15, "along b": 0.18}, "electron_density_of_states_mass_mₑ": 0.14, "effective_density_of_conduction_states_at_300_K_per_cm3": 1.3e+18, "conduction_bottom_at": "Γ", "distance_to_the_next_conduction_band_eV": 0.66, "hole_mass_mₑ": 0.57, "hole_masses_by_direction_mₑ": {"at 7° from the normal to the bc plane": 0.35, "along b": 0.72, "at 7° from c": 0.97}, "hole_density_of_states_mass_mₑ": 0.72, "effective_density_of_valence_states_at_300_K_per_cm3": 1.5e+19, "valence_top_at": "Γ", "distance_to_the_next_valence_band_eV": 0.02}, "structure": {"cell": {"a": 8.858, "b": 12.461, "c": 8.863, "beta": 90.23}, "sites": [["Ag", "2a", 0, 0, 0], ["In", "2a", 0, 0.4843, 0], ["In", "2b", 0, 0.0081, 0.5], ["In", "2b", 0, 0.4939, 0.5], ["In", "4c", 0.2369, 0.2458, 0.2454], ["Te", "4c", 0.0185, 0.6318, 0.2478], ["Te", "4c", 0.0333, 0.1346, 0.7537], ["Te", "4c", 0.2425, 0.8598, 0.0234], ["Te", "4c", 0.2445, 0.8602, 0.4747]], "relaxed_in": "r²SCAN+rVV10", "starting_structure": "a calculated one from the Materials Project"}, "ground_state": {"method": "r²SCAN+rVV10", "program": "dft", "energy_above_hull_meV_per_atom": 0, "magnetic_order": "none"}, "run_times": {"this_property": ["r²SCAN+rVV10 single point with band energies, 6 runs (14 atoms, 48 k-points): from 20 s (bands at 44 k-points) to 73 s (bands at 320 k-points) on 16 vCPUs (AMD EPYC), summing to 5.3 min.", "BoltzTraP2, band interpolation and Boltzmann transport (14 atoms, 4 bands, 789 irreducible k-points): 16 s on 4 vCPUs (Intel Xeon).", "Together these used 86 vCPU-minutes."]}}